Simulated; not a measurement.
{"formula": "Fr2PuO5", "space_group": "P4/mmm", "property": "electric field gradients and quadrupole couplings", "method": {"name": "r²SCAN+U (U = 1 eV on Pu)", "program": "dft", "known_error": "In our tests on 74 crystals, none a known magnet or with a U, 83 quadrupole couplings lay typically 10% from the measured ones, but small ones can be far off, and in four salts with nearly degenerate d orbitals Fe's Mössbauer splittings were mostly 1.6 to 3 times too large."}, "notes": ["The gradients are for atoms at rest. Vzz is the tensor's principal value of largest size. A coupling is the size of eQVzz/h, for the isotope's tabulated quadrupole moment Q (Stone, IAEA, INDC(NDS)-0833, 2021). A site's number counts its element's sites in the structure's order.", "Spin–orbit coupling is left out, which can move the gradients at and beside Pu. In our tests it moved some heavy elements' by next to nothing, and Bi's in Bi₂Se₃ by over half.", "We haven't compared a gradient at Fr with measurement, so the known error doesn't cover it.", "The gradients are those of the magnetic state, whose order, uneven filling of the orbitals or slight distortion can give a site a gradient or an asymmetry that the structure's symmetry forbids. Where it makes a site's atoms differ, the largest is given. An NQR line leaves out the hyperfine field of that order, which would split it.", "The remaining notes are on the crystal's structure and ground state.", "Nearly all the compounds of Fr from which the hull is built are copies of like elements' compounds, so a missing competing phase is likelier than usual.", "r²SCAN+U can choose the wrong magnetic order, or give one to a crystal that really has none."], "caution": "Some of these results are doubtful; see the notes after them.", "values": {"sites": {"Fr": {"Vzz_1e21_V_per_m2": 25.7, "asymmetry": 0.55}, "Pu": {"Vzz_1e21_V_per_m2": null}, "O1": {"Vzz_1e21_V_per_m2": 0.39, "asymmetry": 0.88, "Vzz_axis": "at right angles to c", "isotope": "17O", "quadrupole_coupling_size_MHz": 0.241, "highest_NQR_line_MHz": 0.065}, "O2": {"Vzz_1e21_V_per_m2": 7.66, "asymmetry": 0.11, "Vzz_axis": "at right angles to c (towards a neighbouring Pu)", "isotope": "17O", "quadrupole_coupling_size_MHz": 4.74, "highest_NQR_line_MHz": 1.42}}}, "structure": {"cell": {"a": 6.79, "c": 4.389}, "sites": [["Fr", "2e", 0, 0.5, 0.5], ["Pu", "1a", 0, 0, 0], ["O", "1b", 0, 0, 0.5], ["O", "4j", 0.194, 0.194, 0]], "relaxed_in": "r²SCAN+U (U = 1 eV on Pu)", "starting_structure": "a guess, made by putting other elements into another crystal's structure, with its cell estimated from like compounds, by learned potentials and a fit to DFT's volumes"}, "ground_state": {"method": "r²SCAN+U", "program": "dft", "energy_above_hull_meV_per_atom": 89, "magnetic_order": "antiferromagnetic", "kind_of_order_is_decided_in_this_method": false}, "notes_on_the_results": {"notes": ["In 10²¹ V/m², Vzz comes out as −168 (asymmetry 0.05) at Pu. That isn't given as a value, since the f shell may be partly filled, and this calculation can't be relied on for which of its orbitals are filled.", "At O1, a coarser mesh of k-points changes the gradient by 11%.", "By Löwdin's projections, O1's p orbital along the axis of Vzz holds 1.57 electrons, and the two across it 1.58 each on average; O2's p orbital along the axis of Vzz holds 1.44 electrons, and the two across it 1.61 each on average. These counts move charge from anions to cations, so they compare only between sites with like neighbours, and to about 0.03 electron. In our tests an imbalance of under 0.2 electron followed the gradient poorly.", "At Fr, a coarser mesh of k-points may change the gradient by up to a quarter, or by 0.04 × 10²¹ V/m² where it is small.", "Where the asymmetry is near 1, Vzz's sign and axis say little.", "The remaining notes are on the crystal's structure and ground state.", "The ground state's moments on plutonium are the spins alone, without the orbital moments that spin–orbit coupling brings. The real moments on plutonium, and their order, may be quite different, or they may vanish.", "The magnetic order is undecided, since the lowest states are too close to rank with confidence.", "The electrons with a U may settle in several states, and this is the lowest that a search found in this cell.", "The crystal comes out as a metal with its U, which suits insulators: a U favours moments, and an order of charges or orbitals that would open a gap can be missed.", "Spin–orbit coupling takes the ground state's density of states at the Fermi level from 0.48 to 0.31 per eV per atom."]}, "run_times": {"this_property": ["r²SCAN+U single point with electric field gradients, 2 runs (16 atoms, spin-polarised): 49 s (216 k-points) and 61 s (462 k-points) on 16 vCPUs (Intel Xeon).", "r²SCAN+U single point (16 atoms, 216 k-points, spin-polarised): 71 s on 16 vCPUs (Intel Xeon).", "Together these used 48 vCPU-minutes."]}}